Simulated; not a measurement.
{"formula": "CrFeAs2", "space_group": "Pnnm", "property": "a calculation that gave no result", "of": {"calculation": "magnetocrystalline anisotropy", "settings": {"functional": "r2SCAN", "self-consistent": false}}, "method": {"name": "magnetocrystalline anisotropy, for the crystal as relaxed in r²SCAN", "program": "dft"}, "notes": ["The remaining notes are on the crystal's structure and ground state.", "The crystal's relaxation began in space group Pmn2_1 with 8 atoms in the primitive cell, and ended within 0.03 Å of the higher symmetry of space group Pnnm.", "r²SCAN puts the magnetic metals Cr, Fe and Co too low in energy beside many of their compounds, so one that has been made can seem unstable, most of all where that element is among its competing phases.", "r²SCAN can give a metal moments that are too large, or that the real one lacks, and can choose the wrong order."], "caution": "The crystal's structure or ground state is in some doubt; see the notes after the results.", "structure": {"cell": {"a": 5.525, "b": 6.292, "c": 3.696}, "sites": [["Cr", "2a", 0, 0, 0], ["Fe", "2d", 0, 0.5, 0.5], ["As", "4g", 0.2438, 0.3379, 0]], "relaxed_in": "r²SCAN", "starting_structure": "a calculated one from the Materials Project"}, "ground_state": {"method": "r²SCAN", "program": "dft", "energy_above_hull_meV_per_atom": 45, "magnetic_order": "ferromagnetic", "kind_of_order_is_decided_in_this_method": false}, "notes_on_the_results": {"notes": ["The anisotropy is not settled, since the spins' response to spin–orbit coupling comes out unstable. An unstable response may be the method's fault, or the calculated collinear order may be no minimum.", "The remaining notes are on the crystal's structure and ground state.", "The magnetic order is undecided, since the lowest states are too close to rank with confidence."]}, "run_times": {"this_calculation": ["r²SCAN single point with force-theorem magnetic anisotropy, stopped by an error, 3 runs (8 atoms, 350 k-points, spin-polarised): 43 to 98 s each on 16 vCPUs (AMD EPYC), summing to 3.1 min."]}}